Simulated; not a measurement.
{"formula": "Fe2Ge3O8", "space_group": "C2/m", "property": "altermagnetism and spin splitting", "method": {"name": "r²SCAN+U (U = 2.5 eV on Fe)", "program": "dft", "known_error": "Its classing of a given order agreed with a second analysis for all 137 antiferromagnets in our tests, so it is as sure as the calculated order and structure."}, "notes": ["The remaining notes are on the crystal's structure and ground state.", "In our tests on oxides, the gap in r²SCAN with a U missed measured ones by 0.5 eV on average, and was about as often too wide as too narrow.", "r²SCAN+U can choose the wrong magnetic order, or give one to a crystal that really has none."], "structure": {"cell": {"a": 10.103, "b": 5.729, "c": 4.903, "beta": 103.5}, "sites": [["Fe", "4i", 0.2861, 0, 0.8776], ["Ge", "2a", 0, 0, 0], ["Ge", "4h", 0, 0.2583, 0.5], ["O", "4i", 0.099, 0, 0.3753], ["O", "4i", 0.3962, 0, 0.593], ["O", "8j", 0.1102, 0.2247, 0.8705]], "relaxed_in": "r²SCAN+U (U = 2.5 eV on Fe)", "starting_structure": "a calculated one from the Alexandria database"}, "values": {"is_altermagnet": false, "largest_spin_moment_within_a_sphere_μB": 3.37}, "ground_state": {"method": "r²SCAN+U", "program": "dft", "energy_above_hull_meV_per_atom": 36, "magnetic_order": "antiferromagnetic"}, "notes_on_the_results": {"notes": ["In the calculated order, spins are parallel out to 4.21 Å, and opposed in all of the Fe–Fe pairs at 4.60 Å and in all at 4.90 Å. The real crystal's pattern can be another.", "It isn't an altermagnet, since a translation takes one spin's atoms to the other's, which makes the two spins' bands the same at every k-point. None of the orders that were searched is one."]}}